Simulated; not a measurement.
{"formula": "LiTiBr4", "space_group": "P2/m", "property": "relaxed structure and formation energy", "method": {"name": "r²SCAN+U+rVV10 (U = 1.4 eV on Ti)", "program": "dft", "known_error": "On oxides and halides with a U in our tests, it missed measured formation enthalpies by 0.03 eV per atom and volumes by 2% on average. Its competing phases and elements may have used any of our builds. Put on one zero, their energies agreed within 0.13 meV per atom in nine of ten, but about one magnetic run in fifty ended in another state."}, "notes": ["A learned potential took the relaxation's first steps, and DFT finished it. No distortion of lower symmetry was looked for, except any that an order of spins or orbitals brings, so the crystal may be unstable against one.", "The hull is built from a list of measured and predicted phases of these elements, in the same method. Most of those were relaxed by a learned potential and then loosely by DFT, which in a few left the potential's cell as it was.", "The energies of the metals with a U, and of O₂, F₂ and Cl₂, each have a shift that is fitted to measured formation enthalpies.", "A label such as Br1 counts that element's sites, in the structure's order.", "The formation energy is relative to bcc Li, Ti's fitted energy and solid Br₂.", "Our list of phases has no other structure of this formula, so none was compared.", "Its gap is called direct or indirect in the zone of the magnetic cell, which is twice as large as the crystal's primitive cell and folds its bands.", "In our tests on five chlorides and bromides, the gap in r²SCAN with a U was up to 1.5 eV too narrow.", "r²SCAN+U+rVV10 can choose the wrong magnetic order, or give one to a crystal that really has none.", "A U can give moments to a compound with one d electron that really has none, as it does the metal SrVO₃, and VO₂, whose ions really pair."], "caution": "Some of these results are doubtful; see the notes after them.", "values": {"formation_energy_eV_per_atom": -1.54, "energy_above_hull_meV_per_atom": 0, "band_gap_eV": 1.93, "gap_is_direct": true, "least_direct_gap_eV": 1.93, "density_g_per_cm3": 4.04, "volume_Å3_per_atom": 25.67, "magnetic_order": "antiferromagnetic", "kind_of_order_is_decided_in_this_method": false, "net_moment_μB_per_formula_unit": 0.0, "dimensions_of_bonding": 2, "is_polar": false, "nearest_neighbours_Å": {"Ti–Br": 2.53, "Li–Br": 2.67}, "neighbours": {"Li": "6 Br (2 at 2.67 and 4 at 2.69 Å) [LiBr₆ octahedron, angles 86 to 94°]", "Ti": "6 Br (2 at 2.53 and 4 at 2.64 Å) [TiBr₆ octahedron]", "Br1": "2 Ti at 2.64 Å and 1 Li at 2.67 Å", "Br2": "1 Ti at 2.53 Å and 2 Li at 2.69 Å"}, "shortest_distances_of_other_pairs_Å": {"Li–Ti": 3.78, "Li–Li": 3.81, "Ti–Ti": 3.81}, "lowest_mixture_of_other_formulas": [{"formula": "TiBr3", "space_group": "P-1", "share_of_atoms": 0.667, "formation_energy_eV_per_atom": -1.432, "structure_is_from": "the Materials Project"}, {"formula": "LiBr", "space_group": "Fm-3m", "share_of_atoms": 0.333, "formation_energy_eV_per_atom": -1.736, "structure_is_from": "the Materials Project"}], "energy_above_that_mixture_meV_per_atom": -7}, "structure": {"cell": {"a": 6.539, "b": 3.807, "c": 6.187, "beta": 90.44}, "sites": [["Li", "1a", 0, 0, 0], ["Ti", "1e", 0.5, 0.5, 0], ["Br", "2m", 0.3403, 0, 0.2425], ["Br", "2n", 0.1829, 0.5, 0.7629]], "relaxed_in": "r²SCAN+U+rVV10 (U = 1.4 eV on Ti)", "before_relaxation": {"source": "a calculated one from the Alexandria database", "space_group": "P2/m", "cell": {"a": 6.696, "b": 3.78, "c": 6.843, "beta": 91.1}, "sites": [["Li", "1a", 0, 0, 0], ["Ti", "1e", 0.5, 0.5, 0], ["Br", "2m", 0.3489, 0, 0.2228], ["Br", "2n", 0.184, 0.5, 0.7883]]}}, "notes_on_the_results": {"notes": ["The lowest orders lie so close that the rougher and the final runs rank them differently, so the kind of order isn't decided.", "Through its 6 Br, Li shares edges with 2 Li and 4 Ti. Through its 6 Br, Ti shares edges with 4 Li and 2 Ti.", "The strongest bonds, judged by their lengths, form layers, and the shortest contact between those is Br–Br at 3.80 Å.", "Occupations of the d shells' natural orbitals, out of 1 for each spin, with U = 1.4 eV on Ti: Ti, majority 0.99, 0.32, 0.22, 0.11 × 2 and minority 0.27, 0.21, 0.09 × 2, 0.05.", "The electrons with a U may settle in several states, and this is the lowest that a search found in this cell."]}, "run_times": {"relaxation_and_ground_state": ["The learned potential PET-MAD, first guess at the structure, which DFT may not use (6 atoms): 10 s on 4 vCPUs (AMD EPYC).", "r²SCAN+U+rVV10 single point, 18 runs: from 6 s (6 atoms, 48 k-points, spin-polarised, light settings) to 24 s (6 atoms, 60 k-points, spin-polarised) on 4 vCPUs, summing to 3.5 min.", "r²SCAN+U+rVV10 single point, 3 runs (12 atoms, spin-polarised, light settings): from 7 s (4×4×4 k-mesh) to 10 s (60 k-points) on 16 vCPUs (Intel Xeon), summing to 24 s.", "r²SCAN+U+rVV10 search for the lowest filling of the orbitals, 2 runs (spin-polarised, light settings): 27 s (12 atoms, 8 k-points) and 63 s (6 atoms, 18 k-points) on 4 vCPUs (Intel Xeon).", "r²SCAN+U+rVV10 relaxation, 4 runs (spin-polarised): from 10 s (6 atoms, 60 k-points, 9 steps) to 18 s (12 atoms, 36 k-points, 7 steps) on 16 vCPUs (Intel Xeon), summing to 55 s.", "r²SCAN+U+rVV10 single point with band energies, 2 runs (12 atoms, 120 k-points, spin-polarised): 13 s (bands at 28 k-points) and 20 s (bands at 75 k-points) on 16 vCPUs (Intel Xeon).", "Together these used 50 vCPU-minutes."]}}